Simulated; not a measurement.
{"material": "amorphous Zn₇₀Zr₃₀ oxide", "nominal_atomic_percent": {"O": 56.52, "Zn": 30.43, "Zr": 13.04}, "how_its_cells_were_made": "The learned potential PET-MAD-S 1.6 cooled 6 melts of about 100 atoms (starting temperature 3200 to 4000 K) at 70 to 88 K/ps, with its pressure corrected to DFT's, to 45% of their starting temperature, and then to 300 K in a few ps. VASP, in r²SCAN+rVV10 without spin, then relaxed each glass's atoms and volume at 0 K. Springs kept the hot anions from pairing. So fast a quench leaves more disorder than a real glass has, and the composition may really crystallise or unmix.", "cell": "Number 5 of 6. One cell's values scatter about the glass's.", "atoms_in_the_cell": {"O": 57, "Zn": 31, "Zr": 13}, "structure": {"method": "A learned potential's quench, last relaxed in r²SCAN+rVV10 by our DFT code.", "cubic_cell_side_angstrom": 10.75, "positions_angstrom": {"O": [[10.72, 5.92, 9.95], [1.68, 8.14, 10.53], [6.82, 2.06, 4.6], [1.63, 6.91, 7.13], [1.0, 1.42, 1.63], [4.56, 8.32, 9.31], [0.58, 4.48, 3.77], [3.22, 6.27, 4.31], [5.3, 3.05, 10.13], [5.62, 8.82, 4.33], [1.42, 0.15, 9.72], [2.86, 10.04, 4.08], [8.2, 3.87, 5.74], [10.35, 2.09, 5.48], [4.03, 8.05, 1.92], [9.06, 2.55, 10.38], [7.23, 7.72, 10.74], [7.78, 9.98, 8.3], [6.51, 2.91, 1.87], [7.55, 7.72, 6.18], [4.51, 4.06, 7.48], [4.81, 1.07, 2.86], [10.73, 3.96, 1.16], [4.5, 7.03, 6.77], [10.56, 9.1, 8.54], [1.86, 3.67, 9.49], [3.31, 2.64, 1.06], [5.4, 10.17, 7.13], [9.05, 1.95, 2.76], [10.6, 9.85, 6.12], [6.87, 5.53, 8.57], [7.22, 2.07, 7.9], [9.86, 1.15, 8.1], [8.06, 5.13, 0.52], [2.42, 5.24, 1.59], [4.69, 4.11, 4.05], [0.88, 7.68, 4.26], [2.07, 1.61, 7.15], [8.01, 10.45, 5.49], [6.47, 0.39, 10.34], [9.54, 4.29, 8.09], [4.67, 1.57, 5.88], [2.45, 9.58, 7.04], [2.25, 4.38, 6.1], [8.52, 4.63, 3.15], [9.08, 7.11, 8.12], [9.87, 6.04, 5.76], [10.5, 10.26, 3.22], [9.27, 10.37, 0.17], [3.91, 10.57, 0.81], [2.19, 2.21, 3.86], [10.28, 7.12, 1.63], [6.13, 5.95, 2.78], [8.25, 7.89, 3.22], [4.73, 5.62, 0.31], [6.37, 5.51, 5.5], [6.75, 10.28, 2.22]], "Zn": [[10.14, 5.5, 2.53], [1.62, 9.02, 5.34], [6.27, 4.44, 0.52], [8.68, 3.4, 1.4], [9.23, 2.72, 7.01], [3.17, 7.92, 7.86], [7.23, 1.29, 2.9], [3.48, 4.21, 10.52], [9.8, 0.37, 4.82], [5.67, 8.43, 6.31], [7.74, 6.73, 1.69], [7.5, 9.52, 3.88], [9.95, 0.66, 1.67], [2.35, 1.03, 0.3], [4.13, 2.26, 4.18], [1.14, 6.56, 0.71], [2.78, 3.33, 7.82], [10.22, 8.32, 3.13], [3.58, 0.26, 6.59], [3.44, 8.78, 0.11], [7.52, 9.48, 0.64], [6.11, 3.69, 8.46], [8.51, 6.36, 9.82], [1.44, 2.68, 5.57], [9.62, 3.37, 4.24], [6.83, 7.08, 4.32], [0.34, 7.14, 8.49], [1.55, 0.4, 3.24], [0.22, 9.4, 10.44], [5.7, 6.76, 9.7], [5.85, 9.76, 9.01]], "Zr": [[6.55, 0.99, 6.33], [8.18, 5.67, 6.83], [8.35, 0.96, 9.45], [1.04, 6.01, 5.35], [4.49, 9.79, 2.94], [4.25, 5.27, 5.86], [1.6, 3.39, 2.23], [5.17, 1.58, 0.85], [0.85, 0.07, 7.83], [8.97, 8.94, 7.12], [6.79, 4.06, 4.07], [10.61, 3.96, 9.76], [4.09, 6.13, 2.5]]}}, "density": {"method": "The volume that VASP's r²SCAN+rVV10 gave after the learned potential's quench.", "known_error": "It was 4% from the measured density (root mean square) in 45 oxide glasses and dense films.", "g_per_cm3": 5.51}, "thermal_conductivity": {"method": "Calculated by the harmonic theory of Allen and Feldman, in r²SCAN+rVV10 without spin, by our plane-wave PAW DFT code. That relaxed the cell's atoms again at its volume, to 0.003 eV/Å, and found its force constants by perturbation theory, at 500 eV and Γ. They were interpolated to 4×4×4 wavevectors, with the long-ranged forces of the Born charges. A mode's diffusivity sums its couplings to the others by the heat flux, and we gave that sum's delta function a Gaussian's standard deviation of 0.95 meV, which is four spacings of the lower half of the modes. The modes have Bose–Einstein statistics, and the structure is frozen at every temperature. Anharmonicity, the long free paths of sound waves, any electrons' heat and a film's interfaces are left out.", "known_error": "It usually reads low, and it failed its check on films. For about 55 bulk oxide glasses at room temperature, it gave a median 0.8 of the measured value, and 0.65 to 1.1 for eight in ten. About a quarter of those were measured as diffusivities, which we multiplied by our own heat capacities. For 19 oxide and nitride films the median was 0.8 too, but that range was 0.5 to 1.6, and it predicted the changes between one laboratory's films no better than assuming none. In–Zn and In–Ga–Zn oxides read 0.45 to 0.75, and no oxide of Hf or Zr could be checked. Other temperatures are nearly unchecked, and the cold values can be much lower still, as Si₃N₄'s was at 100 K.", "at_300_k_w_per_m_k": 0.914, "along_x_y_and_z_at_300_k_w_per_m_k": [0.901, 0.934, 0.906], "by_temperature_w_per_m_k": {"100 K": 0.508, "150 K": 0.675, "200 K": 0.787, "250 K": 0.862, "300 K": 0.914, "400 K": 0.976, "500 K": 1.01, "600 K": 1.03}}, "dielectric_response": {"method": "Perturbation theory in r²SCAN+rVV10 by our DFT code, on a shifted 2×2×2 mesh, with the ions' part from the harmonic modes at Γ. One soft mode can dominate that part in a cell.", "known_error": "These weren't themselves checked against measurements. In 356 oxide cells both constants were a median 2% above those of a method in VASP, whose static constant erred by about 25% against measured oxides. That one was 1.6 to 1.8 times too high for five of nine films with much La or Zr, and only 0.4 to 0.6 of the four highest measured constants, those of Nb₂O₅, SrTa₂O₆, LaLuO₃ and a bismuth borate.", "electronic_dielectric_constant": 4.28, "static_dielectric_constant": 17.0, "mean_born_charges_e": {"O": -2.31, "Zn": 2.14, "Zr": 5.0}}, "run_times": ["r²SCAN+rVV10 relaxation, perturbation theory with a field and Allen–Feldman sums in our DFT code (101 atoms): 701 s on 16 vCPUs (AMD EPYC)."]}